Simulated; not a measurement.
{"formula": "RbPuO4", "space_group": "P2_1/c", "property": "magnetic ground state among collinear orders", "method": {"name": "r²SCAN", "program": "dft", "known_error": "On compounds of Ce, Yb and the actinides in our tests, it told rightly whether a magnet has a net moment or is an antiferromagnet in 29 of 41, and gave moments to 30 of 43 that have no magnetic order."}, "notes": ["The moments are spins alone, and a site's is that within a sphere whose radius is about 0.4 of its atom's shortest bond.", "A label such as Pu1 counts that element's sites, in the structure's order.", "The values with spin–orbit coupling rest on a further run, with no atom moved and the spins started along c. All the others leave it out. A small change in an actinide's spin doesn't show that the coupling matters little.", "A partly filled 5f shell has several states in r²SCAN, and a calculation can end in one that is up to 0.1 eV per atom above the lowest, with another gap and another ranking of the magnetic orders.", "The moments on plutonium are the spins alone, without the orbital moment, which opposes the spin and is usually as large or larger. The real moments on plutonium, and their order, may be quite different, or they may vanish.", "r²SCAN puts the filled 5f levels of plutonium too high and the empty ones too low, so the real gap may be much wider than r²SCAN's, as it was by 1.5 to 2 eV in our tests of three dioxides.", "With spin–orbit coupling a gap in r²SCAN is usually too narrow, so it needn't be nearer the real one than the gap without."], "caution": "Some of these results are doubtful; see the notes after them.", "structure": {"cell": {"a": 6.111, "b": 8.124, "c": 8.203, "beta": 91.11}, "sites": [["Rb", "4e", 0.4839, 0.2035, 0.2467], ["Pu", "2a", 0, 0, 0], ["Pu", "2c", 0, 0, 0.5], ["O", "4e", 0.0917, 0.5193, 0.2273], ["O", "4e", 0.1107, 0.2249, 0.0038], ["O", "4e", 0.2723, 0.5714, 0.5517], ["O", "4e", 0.2734, 0.5543, 0.9407]], "relaxed_in": "r²SCAN", "starting_structure": "a guess, made by putting other elements into another crystal's structure, and relaxing or resizing it with learned potentials"}, "values": {"magnetic_order": "ferrimagnetic", "kind_of_order_is_decided_in_this_method": true, "net_moment_μB_per_formula_unit": 0.0, "site_moments_μB": {"Pu1": 0.97, "Pu2": -0.96, "O1": 0.04, "O2": -0.04, "O3": -0.04, "O4": 0.04}, "with_spin_orbit": {"sizes_of_spin_moments_μB": {"Pu": 0.9}}, "without_it_on_the_same_k_points": {"sizes_of_spin_moments_μB": {"Pu": 0.96}}, "list_of_orders": [{"order": "spins opposed in all of the Pu1–Pu2 pairs at 4.06 Å, all at 4.10 Å and all of the Pu1–Pu1 pairs at 6.11 Å", "energy_meV_per_magnetic_atom": -8.0}, {"order": "the ground state's order (spins opposed in all of the Pu1–Pu2 pairs at 4.06 Å, all at 4.10 Å and none of the Pu1–Pu1 pairs at 6.11 Å)", "energy_meV_per_magnetic_atom": -8.0}, {"order": "spins opposed in half of the Pu1–Pu2 pairs at 4.06 Å, all at 4.10 Å and all of the Pu1–Pu1 pairs at 6.11 Å", "energy_meV_per_magnetic_atom": -6.2}, {"order": "parallel spins", "energy_meV_per_magnetic_atom": 0}]}, "ground_state": {"method": "r²SCAN", "program": "dft", "energy_above_hull_meV_per_atom": 0}, "notes_on_the_results": {"notes": ["By their coarse meshes of k-points, the list's energies can be several meV off.", "Its opposed Pu moments are equal, as in an antiferromagnet, and it counts as ferrimagnetic only because no symmetry relates their sites. Spins are opposed in all of the Pu1–Pu2 pairs at 4.06 Å and in all at 4.10 Å. The pairs that O bridges at over 140° are Pu–O–Pu at 4.06 Å (143°) and 4.10 Å (148°), all opposed.", "This is the lowest state found from 21 collinear starts. The list's distances and energies, per Pu, are from rougher runs with fewer k-points, on the structure relaxed from parallel spins. With the full k-points, and relaxed only where that promised a gain, this state lies 8.0 meV per Pu below parallel spins. Relaxing this order promised next to no gain, so its structure is the one to which the parallel start relaxed. The list leaves out further states, from −6.2 up."]}}